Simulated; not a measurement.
{"formula": "Mn4GaSnC2", "space_group": "P-6m2", "property": "altermagnetism and spin splitting", "method": {"name": "r²SCAN", "program": "dft", "known_error": "Its classing of a given order agreed with a second analysis for all 137 antiferromagnets in our tests, so it is as sure as the calculated order and structure."}, "notes": ["The values leave out spin–orbit coupling.", "The remaining notes are on the crystal's structure and ground state.", "r²SCAN puts grey tin, the reference for Sn, about 0.1 eV per atom too far below white tin, the metal (against the real difference in Mehl et al., arXiv:2010.07168). So a metal's formation energy can be about 0.1 eV too high for each Sn atom, as our fit to measured intermetallics also finds, with a wide scatter. That changes its energy above the hull only where elemental Sn is a competing phase.", "r²SCAN can give a metal moments that are too large, or that the real one lacks, and can choose the wrong order."], "structure": {"cell": {"a": 3.002, "c": 12.739}, "sites": [["Mn", "2g", 0, 0, 0.3166], ["Mn", "2h", "1/3", "2/3", 0.1592], ["Ga", "1a", 0, 0, 0], ["Sn", "1d", "1/3", "2/3", 0.5], ["C", "2i", "2/3", "1/3", 0.2378]], "relaxed_in": "r²SCAN", "starting_structure": "a calculated one from the Open Quantum Materials Database"}, "values": {"is_altermagnet": false, "largest_spin_moment_within_a_sphere_μB": 2.55, "best_other_order_less_best_altermagnet_meV_per_magnetic_atom": -36}, "ground_state": {"method": "r²SCAN", "program": "dft", "energy_above_hull_meV_per_atom": 94, "magnetic_order": "antiferromagnetic"}, "notes_on_the_results": {"notes": ["In the calculated order, spins are parallel out to 4.00 Å, and opposed in all of the Mn2–Mn2 pairs at 4.06 Å and in none of the Mn1–Mn1 pairs at 4.67 Å. An element's sites are numbered as they come in the structure. The real crystal's pattern can be another.", "It isn't an altermagnet, since a translation takes one spin's atoms to the other's, which makes the two spins' bands the same at every k-point. Of the orders that were searched, the best altermagnet lies 36 meV per Mn higher. That compares the best order of each sort on the structure and k-points of the search's rougher runs, and so leaves out what each gains by relaxing. The two oppose about the same shares of the near pairs of spins, so a list of orders by those shares may show them as one."]}}